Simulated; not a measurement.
{"title": "On α-AlF₃(01-12) with one added AlF₃ unit, one Al atom takes 1 NMe₃", "sort": "ligand addition", "process": "A model of a step in thermal atomic layer etching. Materials and reagents are varied systematically, so this pair needn't be a known or workable etch.", "surface": "α-AlF₃(01-12) with one added AlF₃ unit. The reacting atom is the added Al. It starts with 5 F as neighbours, of which 1 F is terminal.", "notation": "Each energy is that of its equation's right side less the left, so it's negative where energy is released. What isn't in square brackets is a gas. NMe₃ is trimethylamine.", "series": [{"series": "On fluorides and fluorinated surfaces, a metal atom takes 1 NMe₃", "what_changes": "the surface", "here": "α-AlF₃(01-12) with one added AlF₃ unit"}, {"series": "On surfaces of AlF₃, a metal atom takes 1 NMe₃", "what_changes": "the face or the site", "here": "α-AlF₃(01-12) with one added AlF₃ unit"}, {"series": "On α-AlF₃(01-12) with one added AlF₃ unit, one Al atom takes 1 of a neutral base", "what_changes": "the ligand", "here": "NMe₃"}, {"series": "On α-AlF₃(01-12) with one added AlF₃ unit, one Al atom takes one NMe₃ after another", "what_changes": "their number", "here": 1}], "method": {"slab": "The slab was cut from the crystal, at r²SCAN+rVV10's lattice, as a stoichiometric and nonpolar one whose ending the learned potential PET-MAD chose. Both its sides were relaxed in r²SCAN+rVV10 before its lowest atoms were held. One formula unit was then put on top, in the lowest place that the potential found, as a model of a rough surface. For this record DFT relaxed all but the 56 held atoms of the slab's 196 (Al₄₉F₁₄₇), in a periodic cell of 13.87 by 13.87 Å at 88° (1.92 nm²) that is 32.5 Å high.", "dft": "Plane-wave PAW DFT in our DFT code, with a cutoff of 570 eV (around which the plane waves fade out), the Γ point alone, Gaussian smearing of 0.02 eV and a dipole correction. Each gas is one molecule in a box, at the same cutoff. Structures were converged on r²SCAN+rVV10's own forces, to 0.03 eV/Å unless a doubt says otherwise, by our optimiser, in which a learned potential only chooses the next point. Each energy is then a single point with a search for lower electronic states, magnetic ones included. The values in HSE06-D3(BJ), rev-vdW-DF2, RPBE and ωB97M-V are such single points on r²SCAN+rVV10's structures, and not those methods' own minima or saddles. RPBE has no dispersion term, so can put a state that dispersion binds, as it does a large adsorbed molecule, far too high.", "search": "Each changed surface was searched with the potential PET-MAD-S 1.6, learned from r²SCAN without spin, with D3(BJ) added, in 288 to 480 relaxations from random starts, short hot dynamics, ligands placed anew and hops of anions. Only forms in which every ligand is whole and bonded to the reacting atom, and no other metal atom has moved by over 1.6 Å, were counted. Those counts include a deeper search, from new starts and with more moves of anions, for the surface without its Al atom and 3 F. The vacancy was also searched without the limit on moves, which gained 0.1 eV at most. Molecules' shapes and spins were searched with the learned potential OrbMol-v2. DFT relaxed the lowest one or few of each, and its own lowest is given. A lower form may exist.", "crystal": "The bulk crystal is AlF₃ in the space group R-3c, relaxed in r²SCAN+rVV10, with a 5×5×5 mesh of k-points."}, "known_errors": ["This sort of step hasn't been checked against measurements on surfaces.", "A search with twice the effort and another seed led DFT to a form of one of the changed surfaces over 0.1 eV lower in 11 of 46 repeated cases (by up to 1.33 eV). Those repeats were made without any deeper search. On halides, slabs with 1.5 to 2.1 times the atoms changed 12 cases' energies by 0.076 eV on average (2.1% of their mean size), and by at most 0.22. VASP, on the same structures and where it found the same total moments, changed 26 cases' energies by 0.035 eV on average (1.3% of their mean size), and by at most 0.18. A finer k-mesh changed 24 cases' energies by 0.007 eV on average (0.2% of their mean size), and by at most 0.08.", "With two or more ligands on the atom, one search alone can miss a far lower form. ", "Molecules and crystals passed our check of the changes between like cases, against measured or tabulated enthalpies, which include the vibrations that these energies lack. r²SCAN+rVV10's mean errors, with their shares of the enthalpies' mean size, were 0.17 eV (5%) for 19 sublimations of halides, 0.10 eV (9%) for 13 gaseous dimers and adducts, 0.31 eV (33%) for 9 gas reactions that each exchange two to four F for Cl (half of it from InF₃ alone) and 0.33 eV (35%) for 4 reactions that form gaseous acetylacetonates. In the first two groups its values mostly lie above the enthalpies. On r²SCAN+rVV10's structures the four shares were 4, 8, 50 and 52% in HSE06-D3(BJ); 11, 10, 39 and 46% in rev-vdW-DF2; 43, 42, 41 and 53% in RPBE; 4, 5, 35 and 24% in ωB97M-V.", "Energies are electronic ones, extrapolated to no smearing, with no zero-point, thermal or entropy terms and no spin–orbit coupling. They hold for this slab and coverage, and the slab's size wasn't varied for this case.", "These are differences between minima. No barrier was calculated, nor any decomposition of the ligands, and each gas is the one written molecule, though some would condense or form larger ones."], "values": [{"quantity": "energy to take up the last ligand", "definition": "[the starting surface] + NMe₃ → [the surface with 1 NMe₃ on its Al atom]", "eV": {"r²SCAN+rVV10": -1.23, "HSE06-D3(BJ)": -1.21, "rev-vdW-DF2": -1.24, "RPBE": -0.79, "ωB97M-V": -1.27}, "agreement": "The 4 methods with dispersion agree on the sign, and span 0.06 eV, or 5% of r²SCAN+rVV10's value. RPBE, without dispersion, has the same sign as r²SCAN+rVV10."}, {"quantity": "energy for the atom to leave with its ligands", "definition": "[the surface with 1 NMe₃ on its Al atom] → [the surface without its Al atom and 3 F] + AlF₃(NMe₃)", "eV": {"r²SCAN+rVV10": 2.62, "HSE06-D3(BJ)": 2.4, "rev-vdW-DF2": 2.19, "RPBE": 1.1, "ωB97M-V": 2.53}, "agreement": "The 4 methods with dispersion agree on the sign, and span 0.43 eV, or 16% of r²SCAN+rVV10's value. RPBE, without dispersion, has the same sign as r²SCAN+rVV10."}, {"quantity": "energy for the atom to leave as its plain halide", "definition": "[the starting surface] → [the surface without its Al atom and 3 F] + AlF₃", "eV": {"r²SCAN+rVV10": 3.51, "HSE06-D3(BJ)": 3.19, "rev-vdW-DF2": 2.85, "RPBE": 1.82, "ωB97M-V": 3.32}, "agreement": "The 4 methods with dispersion agree on the sign, and span 0.66 eV, or 19% of r²SCAN+rVV10's value. RPBE, without dispersion, has the same sign as r²SCAN+rVV10."}, {"quantity": "energy of the whole removal from this site", "definition": "[the starting surface] + NMe₃ → [the surface without its Al atom and 3 F] + AlF₃(NMe₃)", "eV": {"r²SCAN+rVV10": 1.39, "HSE06-D3(BJ)": 1.19, "rev-vdW-DF2": 0.95, "RPBE": 0.31, "ωB97M-V": 1.26}, "agreement": "The 4 methods with dispersion agree on the sign, and span 0.44 eV, or 32% of r²SCAN+rVV10's value. RPBE, without dispersion, has the same sign as r²SCAN+rVV10."}, {"quantity": "energy of the whole removal from the bulk crystal", "definition": "[one Al atom's share of the bulk crystal] + NMe₃ → AlF₃(NMe₃)", "eV": {"r²SCAN+rVV10": 1.31, "HSE06-D3(BJ)": 1.13, "rev-vdW-DF2": 0.93, "RPBE": 0.31, "ωB97M-V": 1.19}, "agreement": "The 4 methods with dispersion agree on the sign, and span 0.38 eV, or 29% of r²SCAN+rVV10's value. RPBE, without dispersion, has the same sign as r²SCAN+rVV10."}], "notes": ["In the search for the surface with 1 NMe₃ on its Al atom, the learned potential met a form 0.53 eV below its own lowest, in which a ligand was no longer bonded to the reacting atom, and which DFT didn't calculate. That form was passed over, so the state may be metastable."], "states": {"about": "All of these are r²SCAN+rVV10's, unless a key names another method. An atom's number is its place in the cell, and a bonded neighbour is any atom within about 1.3 times the sum of the covalent radii. A slab's gap and edges are those of the whole thin slab at its k-points, surface states and underside included, so they aren't the material's own. Where a molecule has no bound empty level, its LUMO is a state of its box. The dipole is the whole cell's, and is positive where its positive end is on top. Numbers differ from state to state. Positions are those of the reacting atom, its ligands and their bonded neighbours, or of the atoms around a vacancy, with the vacuum along +z.", "each": [{"state": "the starting surface", "formula": "Al₄₉F₁₄₇", "bonded_neighbours_Å": {"Al193": "F195 1.63, F181 1.83, F196 1.84, F194 1.84, F183 1.85"}, "bonds_that_tie_it_to_the_surface_Å": {"Al193": [1.83, 1.84, 1.84, 1.85]}, "bader_charges_e": {"Al193": 2.64}, "gap_eV": {"r²SCAN+rVV10": 6.67, "HSE06-D3(BJ)": 8.11}, "band_edges_from_the_vacuum_eV": {"r²SCAN+rVV10": {"highest_filled": -9.94, "lowest_empty": -3.27}, "HSE06-D3(BJ)": {"highest_filled": -11.13, "lowest_empty": -3.02}}, "dipole_e_Å": 0.18, "positions_Å": "F181 3.50 0.83 16.38; F183 1.04 3.36 16.57; Al193 2.30 2.06 16.99; F194 1.07 0.82 16.41; F195 2.34 2.02 18.61; F196 3.59 3.25 16.41"}, {"state": "the surface with 1 NMe₃ on its Al atom", "formula": "Al₄₉C₃H₉NF₁₄₇", "other_starts_relaxed_by_dft_lie_higher_by_eV": [0.03, 0.32, 0.4], "bonded_neighbours_Å": {"Al193": "F195 1.66, F183 1.67, F194 1.80, F181 1.93, N197 2.02"}, "bonds_that_tie_it_to_the_surface_Å": {"Al193": [1.8, 1.93]}, "ligands'_bonds_to_metal_atoms_Å": ["NMe₃: N197–Al193 2.02"], "rise_from_its_starting_place_Å": 0.75, "bader_charges_e": {"Al193": 2.61, "N197": -1.2, "sum over the ligands": 0.07}, "gap_eV": {"r²SCAN+rVV10": 5.29, "HSE06-D3(BJ)": 6.32}, "band_edges_from_the_vacuum_eV": {"r²SCAN+rVV10": {"highest_filled": -7.93, "lowest_empty": -2.65}, "HSE06-D3(BJ)": {"highest_filled": -8.71, "lowest_empty": -2.39}}, "dipole_e_Å": 0.83, "positions_Å": "F181 3.48 0.68 16.46; F183 2.25 2.40 17.78; Al193 2.04 0.74 17.74; F194 1.00 0.14 16.39; F195 2.81 -0.44 18.62; N197 0.42 0.78 18.94; C198 -0.16 -0.58 19.11; C199 -0.63 1.69 18.43; C200 0.89 1.28 20.26; H201 -0.49 -0.96 18.15; H202 -1.00 -0.53 19.80; H203 0.61 -1.24 19.51; H204 -1.43 1.79 19.16; H205 -1.05 1.28 17.52; H206 -0.19 2.67 18.23; H207 0.05 1.30 20.96; H208 1.29 2.28 20.13; H209 1.66 0.61 20.63"}, {"state": "NMe₃", "formula": "C₃H₉N", "bader_charges_e": {"N1": -1.03}}, {"state": "the surface without its Al atom and 3 F", "formula": "Al₄₈F₁₄₄", "bonded_neighbours_Å": {"F180": "Al35 1.66", "F192": "Al45 1.66", "Al45": "F192 1.66, F173 1.84, F169 1.84, F182 1.85, F174 1.86, F168 1.90", "Al34": "F150 1.73, F173 1.76, F149 1.76, F148 1.76, F152 1.76", "Al47": "F146 1.73, F65 1.75, F169 1.76, F145 1.76, F175 1.76", "F182": "Al16 1.76, Al45 1.85", "Al16": "F101 1.73, F102 1.75, F100 1.76, F182 1.76, F103 1.76"}, "gap_eV": {"r²SCAN+rVV10": 6.76, "HSE06-D3(BJ)": 8.2}, "dipole_e_Å": 0.0, "positions_Å": "Al16 -2.95 3.88 14.53; Al34 3.98 3.88 14.53; Al45 0.55 3.86 14.92; Al47 0.38 0.41 14.53; F180 3.59 0.81 16.50; F182 -1.21 4.09 14.41; F192 0.24 4.27 16.49"}, {"state": "AlF₃(NMe₃)", "formula": "AlC₃H₉NF₃", "bonded_neighbours_Å": {"Al1": "F3 1.66, F4 1.66, F2 1.66, N5 1.98"}, "bader_charges_e": {"Al1": 2.59, "F2": -0.88, "F3": -0.88, "F4": -0.88, "N5": -1.21}, "homo_lumo_gap_eV": {"r²SCAN+rVV10": 7.88, "HSE06-D3(BJ)": 8.35}, "positions_Å": "Al1 8.38 9.76 8.84; F2 9.58 9.20 9.85; F3 6.91 10.06 9.56; F4 8.85 10.83 7.67; N5 7.98 8.15 7.77; C6 7.53 7.06 8.67; C7 9.20 7.73 7.05; C8 6.90 8.47 6.80; H9 7.30 6.16 8.10; H10 8.32 6.85 9.39; H11 6.64 7.39 9.21; H12 9.00 6.84 6.45; H13 9.52 8.55 6.40; H14 9.98 7.52 7.77; H15 6.67 7.59 6.20; H16 7.24 9.28 6.16; H17 6.02 8.79 7.35"}, {"state": "AlF₃", "formula": "AlF₃", "bonded_neighbours_Å": {"Al1": "F4 1.63, F3 1.63, F2 1.63"}, "bader_charges_e": {"Al1": 2.6, "F4": -0.87}}]}, "run_times": ["r²SCAN+rVV10 relaxation in our DFT code, with the learned potential PET-MAD choosing the steps, 7 runs (192 to 209 atoms): 95 to 338 s each on 16 vCPUs (AMD EPYC, Intel Xeon).", "r²SCAN+rVV10 single point in our DFT code, with a search for lower electronic states, 7 runs (192 to 209 atoms): 101 to 338 s each on 16 vCPUs (AMD EPYC, Intel Xeon, Intel Xeon 6975P-C).", "search for low forms with the learned potential PET-MAD and D3(BJ), 5 runs (192 to 209 atoms): 4,066 to 7,269 s each on 16 vCPUs (AMD EPYC).", "search for low forms with the learned potential PET-MAD and D3(BJ) (196 atoms): 4,768 s on 32 vCPUs (AMD EPYC).", "rev-vdW-DF2 single point in our DFT code, with a search for lower electronic states, 4 runs (192 to 209 atoms): 75 to 136 s each on 16 vCPUs (AMD EPYC).", "RPBE single point in our DFT code, with a search for lower electronic states, 4 runs (192 to 209 atoms): 63 to 146 s each on 16 vCPUs (AMD EPYC, Intel Xeon).", "HSE06-D3(BJ) single point in our DFT code, with a search for lower electronic states (196 atoms): 17 s on one H200.", "ωB97M-V single point in our DFT code, with a search for lower electronic states (196 atoms): 52 s on one H200.", "HSE06-D3(BJ) single point in our DFT code, with a search for lower electronic states (209 atoms): 22 s on one H100.", "ωB97M-V single point in our DFT code, with a search for lower electronic states (209 atoms): 54 s on one H100.", "search for a molecule's low forms with the learned potential OrbMol-v2, 3 runs (4 to 17 atoms): 15 to 41 s each on 8 vCPUs (AMD EPYC).", "r²SCAN+rVV10 relaxation of a molecule in our DFT code, with the learned potential OrbMol-v2 choosing the steps, 3 runs (4 to 17 atoms): 13 to 38 s each on 16 vCPUs (AMD EPYC, Intel Xeon).", "r²SCAN+rVV10 single point of a molecule in our DFT code, with a search for lower electronic states, 3 runs (4 to 17 atoms): 29 to 72 s each on 8 vCPUs (AMD EPYC).", "rev-vdW-DF2 single point of a molecule in our DFT code, with a search for lower electronic states, 3 runs (4 to 17 atoms): 18 to 60 s each on 8 vCPUs (AMD EPYC, Intel Xeon).", "RPBE single point of a molecule in our DFT code, with a search for lower electronic states, 3 runs (4 to 17 atoms): 10 to 36 s each on 8 vCPUs (AMD EPYC, Intel Xeon).", "HSE06-D3(BJ) single point of a molecule in our DFT code, with a search for lower electronic states, 2 runs (4 to 13 atoms): 20 to 30 s each on 8 vCPUs (AMD EPYC).", "ωB97M-V single point of a molecule in our DFT code, with a search for lower electronic states, 2 runs (4 to 13 atoms): 63 to 89 s each on 8 vCPUs (AMD EPYC).", "HSE06-D3(BJ) single point in our DFT code, with a search for lower electronic states, 2 runs (192 atoms): 418 to 428 s each on 16 vCPUs (AMD EPYC).", "ωB97M-V single point in our DFT code, with a search for lower electronic states, 2 runs (192 atoms): 1,727 to 2,219 s each on 16 vCPUs (AMD EPYC).", "HSE06-D3(BJ) single point of a molecule in our DFT code, with a search for lower electronic states (17 atoms): 10 s on one H100.", "ωB97M-V single point of a molecule in our DFT code, with a search for lower electronic states (17 atoms): 15 s on one H100.", "r²SCAN+rVV10 single point of the bulk crystal in our DFT code, with a search for lower electronic states (8 atoms): 4 s on 16 vCPUs (AMD EPYC).", "rev-vdW-DF2 single point of the bulk crystal in our DFT code, with a search for lower electronic states (8 atoms): 4 s on 16 vCPUs (AMD EPYC).", "RPBE single point of the bulk crystal in our DFT code, with a search for lower electronic states (8 atoms): 3 s on 16 vCPUs (AMD EPYC).", "HSE06-D3(BJ) single point of the bulk crystal in our DFT code, with a search for lower electronic states (8 atoms): 42 s on 16 vCPUs (AMD EPYC).", "ωB97M-V single point of the bulk crystal in our DFT code, with a search for lower electronic states (8 atoms): 23 s on one H200."]}